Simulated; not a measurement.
{"formula": "V4InC2As", "space_group": "P-6m2", "property": "magnetic ground state among collinear orders", "method": {"name": "r²SCAN", "program": "dft", "known_error": "On metals of V to Ni other than oxides and halides in our tests, it told rightly whether a magnet has a net moment or is an antiferromagnet in 82 of 96, made strong magnets' net moments 14% too large on average, and gave moments to 13 of 22 that have no magnetic order. Its competing phases and elements may have used any of our builds. Put on one zero, their energies agreed within 0.13 meV per atom in nine of ten, but about one magnetic run in fifty ended in another state."}, "notes": ["The moments are spins alone, and a site's is that within a sphere whose radius is about 0.4 of its atom's shortest bond.", "A label such as V2 counts that element's sites, in the structure's order.", "Plain r²SCAN's moments in the antiferromagnetic metals that we tested were about right where the measured ones are large, but 1 to 2 μB too high where those are about 2 μB or less. Plain r²SCAN also gives moments, small or large, to many metals that have no magnetic order."], "structure": {"cell": {"a": 3.065, "c": 12.353}, "sites": [["V", "2g", 0, 0, 0.3558], ["V", "2h", "1/3", "2/3", 0.1879], ["In", "1a", 0, 0, 0], ["C", "2i", "2/3", "1/3", 0.2681], ["As", "1d", "1/3", "2/3", 0.5]], "relaxed_in": "r²SCAN", "starting_structure": "a calculated one from the Open Quantum Materials Database"}, "values": {"magnetic_order": "antiferromagnetic", "kind_of_order_is_decided_in_this_method": false, "net_moment_μB_per_formula_unit": 0.0, "site_moments_μB": {"V2": [0.37, -0.37], "C": [0.03, -0.03]}}, "ground_state": {"method": "r²SCAN", "program": "dft", "energy_above_hull_meV_per_atom": 27}, "notes_on_the_results": {"notes": ["The magnetic order is undecided, since the lowest states are too close to rank with confidence. The values are for one of them. Spins are parallel out to 3.06 Å, and opposed in all of the V2–V2 pairs at 4.64 Å and in none at 5.31 Å. The spins form alternating (001) layers, 4.6 to 7.7 Å apart. DFT often gives a metal weak moments that the real one lacks, so this one's may not be real.", "This is the lowest state found from ten collinear starts. With the two compared states relaxed and with the full k-points, this state lies 3.3 meV per magnetic atom below the state without moments. The atoms that count as magnetic here are half of the V."]}}